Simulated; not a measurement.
{"formula": "Si", "space_group": "Fd-3m", "property": "band gap's change with temperature", "method": {"name": "the non-adiabatic theory of Allen, Heine and Cardona, with r²SCAN's electrons and harmonic phonons from displaced atoms in a supercell, and a learned potential's thermal expansion", "program": "VASP 6.6.1, with our DFT code for the expansion's effect on the gap; UPET 0.3.1 for the learned potentials; phonopy 4.13.0 to test the phonons; and our own scripts for the force constants and the expansion", "known_error": "In our tests on tetrahedral group IV, III–V and II–VI semiconductors, 12 slopes near 300 K were typically 12% off measurement, mostly too gentle, and 15 zero-point shifts 40% off (most against the values in Miglio et al., arXiv:2011.12765), mostly too large in size, but other crystals may err far more: in LiH the method missed nearly all of the gap's measured fall from 0 to 300 K."}, "notes": ["Each shift, and each change of the cell, is from the static crystal, whose atoms are at rest. A band edge's shift is positive upward in energy. The edges' wave vectors are the ground state's, and a real or warm crystal may order its valleys otherwise. Excitons, spin–orbit coupling and the phonons' anharmonicity are left out.", "The thermal expansion is by the quasi-harmonic approximation to first order, in the learned potential PET-OMAD, on a structure that the potential relaxed and DFT didn't. Its strains are put on the cell that is given, and DFT gives their effect on the gap.", "Such potentials' expansions are typically 10 to 20% off measurement, and sometimes far more.", "A band edge's k is in the reciprocal vectors of the cell that is given.", "The gap at 300 K is the ground state's gap plus the shift, so it has that gap's error."], "values": {"slope_at_300_K_meV_per_K": -0.21, "zero_point_shift_meV": -53, "shift_at_300_K_meV": -90, "change_from_0_to_300_K_meV": -37, "band_gap_at_300_K_in_r²SCAN_eV": 0.68, "by_vibrations_at_a_fixed_lattice": {"slope_at_300_K_meV_per_K": -0.22, "zero_point_shift_meV": -62, "shift_at_300_K_meV": -100}, "by_thermal_expansion": {"slope_at_300_K_meV_per_K": 0.01, "zero_point_shift_meV": 9, "shift_at_300_K_meV": 9}, "valence_edge_at_a_fixed_lattice": {"at": "Γ", "slope_at_300_K_meV_per_K": 0.13, "zero_point_shift_meV": 37, "shift_at_300_K_meV": 60}, "conduction_edge_at_a_fixed_lattice": {"at": "a point near k = (0.86, 0, 0)", "slope_at_300_K_meV_per_K": -0.08, "zero_point_shift_meV": -25, "shift_at_300_K_meV": -39}, "mean_phonon_meV": 42, "rms_displacement_along_one_axis_pm": {"Si": {"0 K": 4.8, "300 K": 7.7}}, "volume_change_in_a_learned_potential_percent": {"0 K": 0.51, "300 K": 0.54}}, "measured": ["The measured band gap is 1.17 eV, an indirect gap, extrapolated to 0 K, taken here to be of the form with space group Fd-3m (quoted by Ghosh et al., Scientific Reports, 2016).", "The measured zero-point shift of the gap is −64 meV, from extrapolating the gap's measured dependence on temperature (quoted by Poncé et al., arXiv:1504.05992, 2015).", "A measured gap includes the effects of vibrations and of spin–orbit coupling, which usually narrow it, and an optical one is lower again by the exciton's binding. Where the gap is indirect, a value that isn't said to be direct or indirect may be the lowest direct gap.", "Measured: band gap 1.17 eV (indirect).", "Measured: band gap 1.1 eV (bulk).", "Measured: band gap 1.12 eV (cubic, 298 K)."], "structure": {"origin_choice": 2, "cell": {"a": 5.444}, "sites": [["Si", "8a", 0.125, 0.125, 0.125]], "relaxed_in": "r²SCAN", "starting_structure": "a measured one from the Crystallography Open Database"}, "ground_state": {"method": "r²SCAN", "program": "our DFT code", "energy_above_hull_meV_per_atom": 0, "band_gap_eV": 0.77, "magnetic_order": "none"}, "notes_on_the_results": {"notes": ["Its atoms carry no Born charges to speak of, so the vibrations shift the gap only by short-range forces.", "A second learned potential, PET-MAD, gives its own expansion, likewise of a structure that it relaxed, which moves the gap by +10 meV at 0 K and +13 meV at 300 K, with a slope of +0.021 meV/K.", "The phonons were calculated in one supercell, of 54 atoms and with one wave vector for its electrons, and interpolated to a mesh of 32×32×32.", "Halving that mesh moves the shifts at 0 and 300 K by 0 and 0 meV, and the slope by 0.00 meV/K.", "In VASP's runs for the vibrations, the gap between the wave vectors of the ground state's edges is 0.79 eV before any shift.", "The remaining notes are on the crystal's structure and ground state.", "At its size, the gap in r²SCAN is typically 20 to 40% too narrow, by our tests, and can be under half the real one."]}, "run_times": {"this_property": ["Our DFT code, r²SCAN single point, 8 runs (2 atoms): from 1 s (7×7×7 k-mesh) to 3 s (1,024 k-points) on 4 vCPUs (Intel Xeon), summing to 14 s.", "Our DFT code, r²SCAN DFPT permittivity and Born charges with their ground state (2 atoms, 7×7×7 k-mesh, 8×8×8 k-mesh for the field's response in a reduced basis): 6 s on 4 vCPUs (Intel Xeon).", "The learned potential PET-OMAD, relaxation, and quasi-harmonic phonons in supercells (2-atom unit cell): 27 s on 4 vCPUs (AMD EPYC).", "Our DFT code, r²SCAN single point with band energies, 9 runs (2 atoms, 8×8×8 k-mesh): from 1 s to 2 s (both of those: bands at 34 k-points) on 4 vCPUs (Intel Xeon), summing to 11 s.", "The learned potential PET-MAD, relaxation, and quasi-harmonic phonons in supercells (2-atom unit cell): 44 s on 4 vCPUs (AMD EPYC)."]}}